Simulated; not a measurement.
{"formula": "Ca2TaPt3Si4", "space_group": "P-4m2", "property": "plasma frequency and Fermi velocity", "method": {"name": "r²SCAN", "program": "The DFT code and BoltzTraP2 26.3.1", "known_error": "In our tests on 28 metals, its plasma frequencies missed the measured ones by 13% in the median and were mostly too high, most of all in the magnets Fe and FeSn, at 1.7 and 2.6 times the measured."}, "notes": ["BoltzTraP2 interpolated the bands from 1800 irreducible k-points. The sums over the Fermi surface are at 300 K, without spin–orbit coupling. The plasma frequency is Drude's, unscreened. All electrons are taken to have one mean free path λ, which isn't calculated. Correlations that make electrons heavier are left out."], "structure": {"cell": {"a": 4.11, "c": 10.591}, "sites": [["Ca", "2g", 0, 0.5, 0.2573], ["Ta", "1a", 0, 0, 0], ["Pt", "1b", 0.5, 0.5, 0], ["Pt", "2g", 0, 0.5, 0.6218], ["Si", "1c", 0.5, 0.5, 0.5], ["Si", "1d", 0, 0, 0.5], ["Si", "2g", 0, 0.5, 0.8547]], "relaxed_in": "r²SCAN", "starting_structure": "a calculated one from the Alexandria database"}, "values": {"plasma_frequency_eV": 3.5, "rms_fermi_velocity_1e5_m_per_s": 4.53, "resistivity_times_mean_free_path_1e-16_ohm_m2": 21.0, "lowest_plasma_frequency_eV": 1.3, "highest_plasma_frequency_eV": 4.19, "resistivity_times_mean_free_path_along_best_axis_1e-16_ohm_m2": 15.1, "resistivity_times_mean_free_path_along_worst_axis_1e-16_ohm_m2": 90.9}, "ground_state": {"method": "r²SCAN", "program": "dft", "energy_above_hull_meV_per_atom": 72, "magnetic_order": "none"}, "notes_on_the_results": {"notes": ["The plasma frequency is 4.19 eV in the ab plane and 1.30 along c, with a root mean square of 3.50. On their own k-mesh, these sums have 0.41 states per eV and atom at the Fermi level.", "The resistivity times λ is 15.1 × 10⁻¹⁶ Ω m² in the ab plane and 90.9 along c, with a harmonic mean of 21.0."]}, "run_times": {"this_property": ["r²SCAN single point with band energies (10 atoms, 256 k-points, bands at 50 k-points): 39 s on 4 vCPUs (Intel Xeon).", "r²SCAN single point with band energies, 9 runs (10 atoms, 256 k-points): from 8 s (bands at 126 k-points) to 55 s (bands at 900 k-points) on 16 vCPUs, summing to 3.3 min.", "BoltzTraP2, band interpolation and Boltzmann transport, 5 runs (10 atoms, 9 bands): from 5 s (50 irreducible k-points) to 23 s (1,800 irreducible k-points) on 4 vCPUs, summing to 49 s.", "Together these used 58 vCPU-minutes."]}}